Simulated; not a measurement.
{"formula": "Cu2ZnSnSe4", "space_group": "I-42m", "property": "relaxed structure and ground state", "method": {"name": "BEEF-vdW", "program": "VASP 6.6.1", "in_general": "The crystal is relaxed with density functional theory in VASP, a plane-wave PAW code, using BEEF-vdW, a nonlocal van der Waals functional that was trained on molecules, solids and surfaces, with spin. DFT starts from a learned potential's guess (PET-MAD or PET-OMat) where that lies near the starting structure, and from the starting structure too where the guess goes far. A few collinear magnetic orders are tried wherever a moment survives, and the relaxation keeps the starting symmetry unless such an order lowers it. All this is at 0 K, for perfectly ordered crystals, without zero-point energy, spin–orbit coupling or a Hubbard U. VASP gives the energies, forces and stresses, and our own optimiser moves the atoms and the cell, with the stress corrected for the finite cutoff."}, "values": {"volume_Å3_per_atom": 24.61, "density_g_per_cm3": 5.29, "formation_energy_eV_per_atom": -0.391, "band_gap_eV": 0.0, "magnetic_order": "none"}, "structure": {"cell": {"a": 5.812, "c": 11.658}, "sites": [["Cu", "4d", 0, 0.5, 0.25], ["Zn", "2a", 0, 0, 0], ["Sn", "2b", 0, 0, 0.5], ["Se", "8i", 0.2415, 0.2415, 0.1339]], "relaxed_in": "BEEF-vdW", "starting_structure": "a calculated one from the Materials Project", "before_relaxation": {"space_group": "I-42m", "cell": {"a": 5.758, "c": 11.521}, "sites": [["Cu", "4d", 0, 0.5, 0.25], ["Zn", "2a", 0, 0, 0], ["Sn", "2b", 0, 0, 0.5], ["Se", "8i", 0.2409, 0.2409, 0.1352]]}}, "notes_on_the_results": {"notes": ["Relaxed Cu₂ZnSnSe₄: space group I-42m, 8 atoms in the primitive cell, 24.61 Å³ per atom, 5.29 g/cm³", "Neighbours: Cu has 4 Se at 2.46 Å [CuSe₄ tetrahedron]. Zn has 4 Se at 2.53 Å [ZnSe₄ tetrahedron, angles 104 to 112°]. Sn has 4 Se at 2.64 Å [SnSe₄ tetrahedron]. Se has 2 Cu at 2.46 Å, 1 Zn at 2.53 Å and 1 Sn at 2.64 Å.", "Formation energy: −0.391 eV per atom, from fcc Cu (space group Fm-3m), hcp Zn (space group P6_3/mmc), grey Sn (space group Fd-3m) and trigonal Se (space group P3_121).", "Magnetism: no moments. No lower state came from starting with parallel spins.", "Band gap (BEEF-vdW): none, or under 0.05 eV, as the valence and conduction bands touch or nearly do. The density of states at the Fermi level, averaged over about 0.1 eV, is 0.03 per eV per atom."], "on_the_method": {"caveats": ["This is the stannite ordering. Neutron studies find the kesterite ordering, with Cu and Zn partly mixed."]}}, "run_times": {"this_calculation": ["VASP, BEEF-vdW single point, 4 runs (8 atoms): from 47 s (32 k-points, spin-polarised, light settings) to 98 s (147 k-points, spin-polarised, light settings) on 16 vCPUs, summing to 4.6 min.", "The learned potential PET-OMat, finite-difference Hessian to precondition DFT's relaxation (8 atoms): 13 s on 4 vCPUs (AMD EPYC).", "VASP, BEEF-vdW relaxation (8 atoms, 5×5×5 k-mesh, 3 steps): 94 s on 16 vCPUs (Intel Xeon).", "VASP, BEEF-vdW single point with band energies (8 atoms, 245 k-points, bands at 283 k-points): 4.4 min on 16 vCPUs (AMD EPYC).", "Together these used 2.8 vCPU-hours."]}}